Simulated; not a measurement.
{"subject": "a clean grain boundary", "material": "Al (fcc)", "boundary": "Σ5 (210)[001] symmetric tilt boundary", "method": "Plane-wave PAW DFT in our DFT code, at 0 K, without vibrations or spin–orbit coupling. The cell is a periodic bicrystal of 32 atoms, with two equivalent boundaries about 15 Å apart. r²SCAN relaxed its atoms (to 0.01 eV/Å, from a shaken start in place of the program's test for saddles) and its third vector, with the other two held at r²SCAN's bulk lattice. The boundary's energy is the bicrystal's excess over the perfect crystal, on the same k-points in the plane. The work of separation is the energy to part one boundary into two faces in the same repeat, so it has no plastic work and no larger reconstruction. The faces are as the cut leaves them, and may keep part of the boundary. r²SCAN relaxed the faces on a coarser mesh, and their energy is on the bicrystal's. The values in PBEsol and RPBE are single points on r²SCAN's structures, scaled evenly to each method's own bulk volume. The bicrystal's mesh has 190 k-points, a Gaussian smearing of 0.15 eV is extrapolated to none, and the smooth cutoff's middle is 450 eV in r²SCAN, 450 eV in PBEsol and 450 eV in RPBE. The search for lower electronic states was on for these energies.", "search": "Potentials only proposed the structures. 1,592 trials, many with annealing, varied the grains' slide and the boundary's number of atoms, in repeats of up to 6 coincidence cells. Most ran on the learned potential NEP89, and the learned potential PET-MAD ranked the best. The first two searches, which were independent, ended on the same energy. r²SCAN relaxed 7 candidates, and this is the lowest that ended soundly, or the simplest within 0.003 J/m² plus 0.7% of it. The cut is the weakest that the potential found among 13 flat and wavy ones.", "lab_check": "This sort missed its lab check, of clean boundaries in metals. The median of three of our higher-energy boundaries stood for a polycrystal. The energies were measured hot, and ours are at 0 K. Works of separation are unchecked.", "our_tests": "These are of samples from all our crystals. Of 62 boundaries searched again, about three times as long and from other seeds, 4 fell by 3 to 5% in energy and no other by over 1%. In 30, grains 1.7 times as thick changed the energy by 1.3% on average (at most 6.5%), and the excess volume by 0.03 Å (10% of its mean). Relaxing 13 again, with no symmetry and the program's own tolerances and test for saddles, left 12 within 0.5%, while one grain of the other transformed. On six, VASP's r²SCAN was within 3% of our DFT code's in the work of separation, and in the energy within 4%, or 0.003 J/m² for a twin of 0.02.", "geometry": {"relation": "The upper grain is the lower one turned by 180° about the boundary's normal.", "disorientation_deg": 36.9, "lower_grain's_directions": {"x": "[001]", "y": "[1-20]"}, "r²SCAN_lattice_constants_A": [3.995, 3.995, 3.995], "in_series": ["symmetric tilt about [001], at 53.1° (the tilt angle, which is 0° on (100))", "symmetric tilt about [11-2], at 101.5° (the tilt angle, which is 0° on (1-10))", "the misorientation of the (310) twin, on other planes through [001], at 45.0° (the plane's inclination to (310))"]}, "boundary_energy_J_m2": {"r²SCAN": 0.65, "PBEsol": 0.57, "RPBE": 0.497}, "work_of_separation_J_m2": {"r²SCAN": 1.67, "PBEsol": 1.81, "RPBE": 1.36}, "agreement": "The methods agree on the sign of the boundary's energy, and span 24% of r²SCAN's value. The methods agree on the sign of the work of separation, and span 27% of r²SCAN's value.", "r²SCAN_form": {"about": "A bond joins atoms within 3.41 Å. An atom is disturbed if its nearest shells, of twelve or more atoms, lie, as a root mean square, over a tenth of the shortest bond from their places in either grain. A hole's radius is the distance from its middle to the nearest nucleus. Counts are for one boundary.", "excess_volume_A3_per_A2": 0.49, "repeat_in_coincidence_cells": 1, "repeat's_area_A2": 17.8, "the_boundary's_plane_is": "a mirror", "disturbed_atoms_per_nm2": 28.0, "net_bonds_missing_per_nm2": 16.8, "bonds_cut_in_separation_per_nm2": 39.2, "shortest_distances_A": {"bicrystal": {"Al–Al": 2.54}, "bulk": {"Al–Al": 2.82}}, "roomiest_hole's_radius_A": {"bicrystal": 2.34, "bulk": 2.0}}, "r²SCAN_sites": {"about": "The 3 most disturbed of the boundary's unlike sites, and then the bulk's.", "columns": ["element", "height_over_the_boundary_A", "in_each_repeat", "bonds", "shortest_bond_A", "mean_bond_A", "voronoi_volume_A3"], "rows": [["Al", 0.0, 1, 12, 2.93, 2.97, 19.2], ["Al", 1.27, 2, 10, 2.54, 2.8, 16.9], ["Al", 1.97, 2, 11, 2.76, 2.85, 17.5], ["Al", "bulk", null, 12, 2.82, 2.82, 15.9]]}, "r²SCAN_other_forms": [{"repeat_in_coincidence_cells": 6, "boundary_energy_J_m2": 0.696, "excess_volume_A3_per_A2": 0.48}, {"repeat_in_coincidence_cells": 6, "boundary_energy_J_m2": 0.706, "excess_volume_A3_per_A2": 0.48}], "r²SCAN_structure": {"about": "The relaxed bicrystal, in Cartesian Å. One boundary lies at z = 14.78, and the other at about 0.", "cell": [[3.995, 0.0, 0.0], [-1.997, 4.466, 0.0], [0.0, 0.0, 29.565]], "atoms": ["Al 2.00 0.94 0.00", "Al 2.00 3.58 1.27", "Al 0.00 1.79 1.97", "Al 2.00 0.02 2.91", "Al 2.00 2.67 3.84", "Al 0.00 0.90 4.70", "Al 0.00 3.58 5.59", "Al 2.00 1.78 6.49", "Al 0.00 0.00 7.39", "Al 0.00 2.68 8.29", "Al 2.00 0.89 9.19", "Al 2.00 3.57 10.09", "Al 0.00 1.80 10.94", "Al 0.00 4.45 11.88", "Al 2.00 2.68 12.82", "Al 0.00 0.88 13.51", "Al 0.00 3.53 14.78", "Al 0.00 0.88 16.05", "Al 2.00 2.68 16.75", "Al 0.00 4.45 17.69", "Al 0.00 1.80 18.62", "Al 2.00 3.57 19.48", "Al 2.00 0.89 20.37", "Al 0.00 2.68 21.27", "Al 0.00 0.00 22.17", "Al 2.00 1.78 23.07", "Al 0.00 3.58 23.97", "Al 0.00 0.90 24.87", "Al 2.00 2.67 25.72", "Al 2.00 0.02 26.66", "Al 0.00 1.79 27.60", "Al 2.00 3.58 28.29"]}, "run_times": ["search for the boundary's low forms, on the learned potential NEP89 (in LAMMPS) and the learned potential PET-MAD, 2 runs: 490 to 530 s each on 16 vCPUs (AMD EPYC).", "r²SCAN relaxation of the bulk, in our DFT code (1 atoms): 8 s on 16 vCPUs (AMD EPYC).", "r²SCAN relaxation of one form of the boundary, with single points of it and of the perfect crystal, in our DFT code, 3 runs (32 atoms): 35 to 45 s each on 8 vCPUs (AMD EPYC).", "r²SCAN relaxation of one form of the boundary, with single points of it and of the perfect crystal, in our DFT code, 2 runs (182 atoms): 64 to 68 s each on 32 vCPUs (AMD EPYC).", "r²SCAN relaxation of one form of the boundary, with single points of it and of the perfect crystal, in our DFT code, 2 runs (62 to 122 atoms): 130 to 154 s each on 16 vCPUs (AMD EPYC).", "search for the boundary's lowest vacancy and self-interstitial, on the search's potentials (160 atoms): 152 s on 16 vCPUs (AMD EPYC).", "r²SCAN relaxation of the boundary's supercell, in our DFT code, 4 runs (158 to 162 atoms): 17 to 30 s each on 16 vCPUs (AMD EPYC).", "search for the weakest cut, on the learned potential PET-MAD (32 atoms): 32 s on 16 vCPUs (AMD EPYC).", "r²SCAN relaxation and single point of the cleaved cell, in our DFT code (32 atoms): 45 s on 16 vCPUs (AMD EPYC).", "r²SCAN single points of the bicrystal and the perfect crystal, in our DFT code (32 atoms): 34 s on 16 vCPUs (AMD EPYC).", "PBEsol relaxation of the bulk, in our DFT code (1 atoms): 8 s on 16 vCPUs (AMD EPYC).", "PBEsol single points of the bicrystal and the perfect crystal, in our DFT code (32 atoms): 33 s on 8 vCPUs (AMD EPYC).", "PBEsol single point of the cleaved cell, in our DFT code (32 atoms): 36 s on 16 vCPUs (AMD EPYC).", "RPBE relaxation of the bulk, in our DFT code (1 atoms): 9 s on 16 vCPUs (AMD EPYC).", "RPBE single points of the bicrystal and the perfect crystal, in our DFT code (32 atoms): 40 s on 8 vCPUs (AMD EPYC).", "RPBE single point of the cleaved cell, in our DFT code (32 atoms): 28 s on 16 vCPUs (AMD EPYC).", "r²SCAN single points of the bicrystal and the perfect crystal, in our DFT code, 2 runs (182 atoms): 84 to 87 s each on 32 vCPUs (AMD EPYC)."]}